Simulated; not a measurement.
{"formula": "PaCl4", "space_group": "I4_1/amd", "property": "electronic permittivity and Born charges", "method": {"name": "HSE06 perturbation theory, with the ions held, on the structure from r²SCAN+rVV10, in its magnetic order", "program": "dft", "known_error": "In our tests of HSE06 on 15 magnetic insulators, beside four in which it gave no value or didn't finish, the electronic permittivity was typically 6% from the measured one, and no crystal's mean error was much over 10%, except in two compounds of Eu, whose values were 20 and 51% too high."}, "notes": ["The indices and the reflectance, at normal incidence, hold well below the gap and above the vibrations, and the polarisability is by Clausius and Mossotti's relation. A single permittivity is a mean over directions, and the single index and the reflectance follow from the mean electronic permittivity. The principal indices are listed lowest first, and the birefringence is their spread.", "Tensors have x along a and y in the plane of a and b, and a Born tensor is that of the atom at its site's listed position, with a row for each direction of the field.", "The structure's stability wasn't tested in HSE06.", "The values leave out spin–orbit coupling.", "The remaining notes are on the crystal's structure and ground state.", "Few compounds of Pa have been made, so a missing competing phase is likelier than usual.", "A partly filled 5f shell has several states in r²SCAN, and a calculation can end in one that is up to 0.1 eV per atom above the lowest, with another gap and another ranking of the magnetic orders.", "r²SCAN puts the filled 5f levels of protactinium too high and the empty ones too low, so the real gap may be much wider than r²SCAN's, as it was by 1.5 to 2 eV in our tests of three dioxides.", "With spin–orbit coupling a gap in r²SCAN+rVV10 is usually too narrow, so it needn't be nearer the real one than the gap without.", "r²SCAN+rVV10 can choose the wrong magnetic order, or give one to a crystal that really has none."], "caution": "Some of these results are doubtful; see the notes after them.", "structure": {"origin_choice": 2, "cell": {"a": 8.384, "c": 7.481}, "sites": [["Pa", "4a", 0, 0.75, 0.125], ["Cl", "16h", 0, 0.0619, 0.2009]], "relaxed_in": "r²SCAN+rVV10", "starting_structure": "a measured one from the Crystallography Open Database"}, "values": {"electronic_permittivity": 3.75, "refractive_index": 1.94, "principal_refractive_indices": [1.845, 1.979, 1.979], "birefringence": 0.135, "reflectance_below_the_gap": 0.102, "electronic_polarisability_Å3_per_formula_unit": 15.0, "electronic_permittivity_tensor": [[3.92, 0, 0], [0, 3.92, 0], [0, 0, 3.4]], "born_charges_e": [{"site": "Pa", "mean": 5.32, "tensor": [[6.01, 0, 0], [0, 6.01, 0], [0, 0, 3.94]]}, {"site": "Cl", "mean": -1.33, "tensor": [[-0.45, 0, 0], [0, -2.55, 0.41], [0, 0.44, -0.98]]}]}, "ground_state": {"method": "r²SCAN+rVV10", "program": "dft", "energy_above_hull_meV_per_atom": 0, "magnetic_order": "antiferromagnetic"}, "notes_on_the_results": {"notes": ["Where the gap without exact exchange is narrow or closed, as it is here, HSE06's electronic permittivity can be far off.", "The remaining notes are on the crystal's structure and ground state.", "The ground state's moments on protactinium are the spins alone, without the orbital moments that spin–orbit coupling brings. The real moments on protactinium, and their order, may be quite different, or they may vanish."]}, "run_times": {"this_property": ["HSE06 single point (10 atoms, 3×3×3 k-mesh, spin-polarised): 51 s on 16 vCPUs (AMD EPYC).", "HSE06 DFPT permittivity and Born charges with their ground state (10 atoms, 3×3×3 k-mesh, spin-polarised): 5.8 min on 32 vCPUs (AMD EPYC).", "Together these used 3.3 vCPU-hours."]}}